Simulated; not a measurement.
{"formula": "ZrO2", "space_group": "P4_2/nmc", "property": "point defect", "of": {"defect": "Li on Zr's site"}, "method": {"name": "DD-RSH-CAM supercell at one k-point, with the atoms relaxed from where r²SCAN left them after a search in PBEsol, and corrected for its size, with r²SCAN's changes of energy in a larger supercell of 144 atoms", "program": "VASP 6.6.1, with our DFT code for the band gap and the permittivities, and pydefect 0.10.1 for the correction", "known_error": "This sort of defect wasn't checked systematically, but donors' levels deeper than 0.1 eV were 0.4 eV from measured ones on average, and anion vacancies' 0.2 eV; those tests had no larger supercell and no relaxation in the hybrid. This method failed a later check on impurities of many sorts, though it would have passed without the cases in Ge. It missed 6 of 24 measured levels, and we allowed at most a fifth. With each missed one put at a band edge, it was off by 19% of the gap on average, and a guess of mid-gap by 28%. That leaves out 82 more, which it hadn't settled or hadn't been run for. Of the 17 in hosts other than Ge it missed 3, and was off by 14%, against that guess's 25%."}, "notes": ["Charges from +3 to −3 were calculated, in a supercell of 60 atoms whose images lie 9.6 Å apart. There, at one mean-value k-point, away from Γ, VASP relaxed 36 defect structures with PBEsol, and then, with r²SCAN, the best at each charge that the defect held. A relaxation stops, often at its first step in the second functional, once it is predicted to gain under 4 meV more in the first or 8 meV in the second, and that gain is counted. One that runs out of steps may have up to 50 meV left. The size correction (after Kumagai and Oba) uses a static permittivity of 18 to 75 by axis.", "This Li has no valence electron left to give once the defect's charge is −3, so at −1 and +3 the further holes are on the host's atoms. Only the nearest neighbours are listed, so longer bonds may be left out.", "The remaining notes are on the crystal's structure and ground state.", "The gap in r²SCAN is typically 20 to 30% too narrow, by our tests."], "caution": "Some of these results are doubtful; see the notes after them.", "values": {"host_band_gap_eV": 6.66, "stable_charges": [2, 0, -1, -3], "further_charges_may_be_stable": true, "transition_levels": [{"charges": "+2/0", "above_valence_band_eV": 1.82, "below_conduction_band_eV": 4.84}, {"charges": "0/-1", "above_valence_band_eV": 1.87, "below_conduction_band_eV": 4.78}, {"charges": "-1/-3", "above_valence_band_eV": 2.44, "below_conduction_band_eV": 4.22}]}, "structure": {"origin_choice": 2, "cell": {"a": 3.601, "c": 5.228}, "sites": [["Zr", "2a", 0.75, 0.25, 0.75], ["O", "4d", 0.25, 0.25, 0.0532]], "relaxed_in": "r²SCAN", "starting_structure": "a calculated one from the Materials Project"}, "ground_state": {"method": "r²SCAN", "program": "our DFT code", "energy_above_hull_meV_per_atom": 27, "magnetic_order": "none"}, "notes_on_the_results": {"notes": ["VASP then relaxed the perfect cell and seven of the defect's structures in DD-RSH-CAM, on the same lattice. The perfect cell's atoms moved by up to 0.02 Å, which gained 0.04 eV, and the defect's structures were given the same moves beforehand. The valence-band top is the perfect cell's highest level, moved by r²SCAN's step from its k-point to the true top. The gap of 6.66 eV is DD-RSH-CAM's by our DFT code on r²SCAN's structure, plus the 0.04 eV by which relaxing widened it at the cell's k-point. DD-RSH-CAM's share of exact exchange falls from 100% at short range to 20% at long range, which is the inverse of the crystal's electronic permittivity, and is half way between at 0.3 Å. Where a band edge is made of d levels whose shell isn't full, DD-RSH-CAM's gap can be far too wide: by 1 to 3 eV in the monoxides from MnO to NiO (Liu et al., 2020, J. Phys.: Condens. Matter 32, 015502). In our tests it is 0.7 eV too wide in TiO₂, whose shell is empty, and in LiCoO₂, whose cobalt has no moment, it is 6.5 eV where HSE06 gives 4.2.", "A charge of +3 isn't counted, since its last carriers may belong to the host, and stay near the defect only in so small a cell. But it may be a real state of the defect.", "With r²SCAN, VASP also relaxed the states that are stable or nearly so in a larger supercell, of 144 atoms whose images lie 12.7 Å apart, and corrected them likewise. That changed their energies by +0.13 eV at +2, +0.21 eV at +1, −0.12 eV at 0, −0.17 eV at −1, −0.05 eV at −2 and +0.13 eV at −3. DD-RSH-CAM wasn't run in that cell, and its energies at those charges are given the same changes. A still larger cell might move a level by up to as much again, either way.", "As the Fermi level rises through the gap, the defect's charge seems to go from +3 to +2, then 0, then −1, then −3. (+3/+2) isn't settled, and came out 0.26 eV above the valence-band top and 6.39 eV below the conduction-band bottom. (+2/0) lies 1.82 eV above the valence-band top and 4.84 eV below the conduction-band bottom. It takes more than one electron at once (negative U), and there the charge +1 lies 0.36 eV higher. (0/−1) lies 1.87 eV above the valence-band top and 4.78 eV below the conduction-band bottom. (−1/−3) lies 2.44 eV above the valence-band top and 4.22 eV below the conduction-band bottom. It takes more than one electron at once (negative U), and there the charge −2 lies 0.48 eV higher.", "Counting from the valence-band top, the study from r²SCAN's energies, in HSE06's gap of 5.7 eV, has (+2/−1) at 1.26 eV; (−1/−3) at 1.70 eV. That puts (+2/−1) 4.44 eV and (−1/−3) 4.01 eV below HSE06's conduction-band bottom.", "At a charge of −3, it has 8 O at 2.13 to 2.61 Å, where Zr had 8 O at 2.06 to 2.41 Å. At a charge of −1, it has 5 O at 2.00 to 2.23 Å, where Zr had 8 O at 2.06 to 2.41 Å (of which 3 O are now 2.63 to 2.68 Å away), and lies 0.4 Å off the site, and one O atom has moved 1.2 Å off its site, and two O have formed a bond of 1.44 Å. At a charge of 0, with one unpaired electron and 78% of the atoms' spin on one O, it has 6 O at 1.97 to 2.44 Å, where Zr had 8 O at 2.06 to 2.41 Å (of which 2 O are now 2.70 to 2.90 Å away), and lies 0.4 Å off the site, and one O atom has moved 1.3 Å off its site, and two O have formed a bond of 1.44 Å. At a charge of +2, with one unpaired electron and 91% of the atoms' spin on three O, it has 5 O at 1.84 to 2.30 Å, where Zr had 8 O at 2.06 to 2.41 Å (of which 3 O are now 2.30 to 3.21 Å away), and lies 0.8 Å off the site, and one O atom has moved 1.2 Å towards the defect's site, and two O have formed a bond of 1.30 Å. At a charge of +3, it has 6 O at 1.79 to 2.25 Å, where Zr had 8 O at 2.06 to 2.41 Å (of which 2 O are now 2.44 to 3.11 Å away), and lies 0.8 Å off the site, and one O atom has moved 1.1 Å towards the defect's site, and two O have formed a bond of 1.27 Å.", "The defect's own relaxation in DD-RSH-CAM gained 0.45 eV at +3, 0.21 eV at +2, 0.35 eV at +1, 0.20 eV at 0, 0.06 eV at −1, 0.11 eV at −2 and 0.02 eV at −3.", "The following capture's numbers are only for information, and aren't settled, since one of its two states isn't counted as stable. At a charge of −1 the defect can capture an electron from the conduction-band bottom, which frees 3.74 eV. The atoms then move, by 5.5 amu^½ Å in mass-weighted distance, and give 3.94 eV to phonons, which is more than that, so it gives off no light. Of that relaxation, 0.39 eV is the correction for the cell's size, mostly for the ions' polarisation beyond it. The motion and its forces are only those within the cell. By the forces that set off that motion, the phonons' mean energy is 30 meV, and so the Huang–Rhys factor is 133. The two states' parabolas cross 0.00 eV up, which is the classical barrier to capture without light. Any error in DD-RSH-CAM's gap passes into these energies. This capture is at the level (−1/−2), 2.92 eV above the valence-band top and 3.74 eV below the conduction-band bottom. That isn't among the levels above, since the state at a charge of −2 misses being stable by 0.48 eV where it comes nearest. In that state, with one unpaired electron and 78% of the atoms' spin on one O, it has 5 O at 2.04 to 2.37 Å, where Zr had 8 O at 2.06 to 2.41 Å (of which 3 O are now 2.66 to 2.76 Å away).", "That near the valence-band top, and at so high a charge, (+3/+2) may not lie in the gap at all, given the error of the correction for the cell's size.", "The functionals r²SCAN, HSE06 and DD-RSH-CAM agree that this defect can turn positive (a donor level) or negative (an acceptor level), but not on its charges: in r²SCAN and HSE06 it is stable at a charge of +2, −1 and −3; in DD-RSH-CAM at +2, 0, −1 and −3. A level counts here however deep it is, and needn't dope the crystal. Further charges may be stable in HSE06 and DD-RSH-CAM. Of the levels that can be compared, (−1/−3) differs most: r²SCAN, HSE06 and DD-RSH-CAM put it 30%, 32% and 37% of the way up their gaps, and differ by 7% of the gap. These results aren't independent: each hybrid starts from r²SCAN's structures and spins and tries no other charge, and r²SCAN takes HSE06's band edges.", "Across a series of dopants on Zr's site in this crystal, r²SCAN, HSE06 and DD-RSH-CAM mostly agree on the trend of the levels that all three give as values. Among 11 dopants, 37 pairs of those levels have the same charges and lie at least 5% of the gap apart in some functional, and all three put 35 of these pairs in the same order. That leaves out any level that one of them doesn't settle, on which they may agree less. On whether a dopant can turn positive, negative, both or neither anywhere in the gap, they agree for 9 of the 9 whose stable charges all three give.", "The remaining notes are on the crystal's structure and ground state.", "The crystal lies 27 meV per atom above another structure of this formula, a measured one (COD 2300296) in space group P2_1/c."]}, "run_times": {"this_property": ["Our DFT code, r²SCAN DFPT permittivity and Born charges with their ground state (6 atoms, 150 k-points, further k-points of its own for the field's response): 7 s on 4 vCPUs (AMD EPYC).", "Our DFT code, RPA@r²SCAN dielectric matrix at one q-point with its ground state (6 atoms, 8 k-points, 609 empty bands, 150 eV screening cutoff): 5 s on 4 vCPUs (AMD EPYC).", "Our DFT code, DD-RSH-CAM single point (6 atoms, 72 k-points): 10 s on 16 vCPUs (AMD EPYC).", "Our DFT code, DD-RSH-CAM's screened stand-in single point with band energies (6 atoms, 72 k-points, bands at 4 k-points): 15 s on 16 vCPUs (AMD EPYC).", "Our DFT code, r²SCAN single point (6 atoms, 150 k-points): 6 s on 4 vCPUs (Intel Xeon).", "Our DFT code, HSE06 single point with band energies (6 atoms, 72 k-points, bands at 4 k-points): 11 s on 16 vCPUs (AMD EPYC).", "Our DFT code, r²SCAN single point with band energies (6 atoms, 256 k-points, bands at 4 k-points): 9 s on 4 vCPUs (Intel Xeon).", "Our DFT code, r²SCAN DFPT Γ-point phonons, permittivity and Born charges with their ground state (6 atoms, 150 k-points, further k-points of its own for the field's response): 19 s on 4 vCPUs (AMD EPYC).", "pydefect, finite-size charge corrections, 52 runs: 2 to 3 s each on 4 vCPUs, summing to 2.0 min.", "Its runs, timed or not, include those on the perfect crystal, and the semilocal search for the defect's structures."]}}